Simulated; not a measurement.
{"property": "formation energy and charge levels of a defect in a 2D semiconductor or insulator", "host": "monolayer h-BN (honeycomb)", "formula": "BN", "defect": "Li on a site of N", "symbol": "Li_N", "series": ["Atoms on a site of N, in monolayer h-BN, with what is put in changing", "Monolayers with Li on the site of an anion, with the host changing"], "method": "Plane-wave PAW DFT in our DFT code, on a free-standing monolayer that repeats only in its plane, with no symmetry and no vibrations. r²SCAN+rVV10 made 78 rough relaxations in a cell of 50 sites at one k-point, from different sites, remade bonds, random moves and net spins, and from the lowest neutral shapes among 120 relaxations in a learned potential. The search had no starts from the learned potential PET-MAD. In 3,051 other cases its starts gave a neutral form over 0.1 eV (4% of a typical gap) below the other first starts' in 1.0%, and such a form of another defect in 2.4%. That test covered only neutral states. r²SCAN+rVV10 relaxed the lowest few at each charge in the main cell of 162 sites at Γ, and HSE06, which has no dispersion here, relaxed the lowest few of those, and each charge's shape at the next. r²SCAN+rVV10 also tried HSE06's lowest. rev-vdW-DF2 relaxed only r²SCAN+rVV10's lowest, or failing that HSE06's. Each of these three functionals has its own lattice, which is held. Forces were brought under 0.025 eV/Å. The charges from −2 to +2 were tried. The screened hybrid is a single point on HSE06's structure. It is r²SCAN with a share of exact exchange that follows the sheet's calculated screening, from 18% at short range to 100% at long range. Spin–orbit coupling is only in the values that name it, which are single points with any moment along the normal. Each listed charge's lowest state in the main cell was tested by our DFT code's search for lower electronic states. A charged cell is corrected to a lone defect by our own form of the dielectric-slab correction (after Komsa and others, Phys. Rev. X 4, 031044), with r²SCAN+rVV10's static polarisabilities and the far atoms' potentials.", "lab_check_and_known_error": "This kind missed its lab check for levels, sites and ionisation energies, and passed it for the type of doping. The levels were measured by tunnelling in Mo and W dichalcogenides on substrates, while these sheets are free, and are themselves uncertain by 0.1 to 0.35 eV. With spin–orbit shifts added, HSE06's one-electron levels missed 21 measured depths by 0.30 eV on average (14% of the gap, against a mark of 10%), mostly by being shallower, and ordered 87% of clearly different pairs rightly. Its charge transition levels missed 12 by 0.29 eV (15%), the screened hybrid's by 0.27 (14%), and both ordered only 55% rightly. HSE06 had the measured type of doping in 24 of 26 cases, and the site, shape or spin in 10 of 14, some of them measured on thicker crystals, and two hosts' ionisation energies missed by 3% on average. Before doubtful measurements were set aside those were 25 of 29, 10 of 15 and, for three hosts, 6%. No formation energy was checked against a measurement. In r²SCAN+rVV10, and mostly in Mo and W dichalcogenides, a cell about twice as large moved formation energies and levels by 0.02 eV on average (under 1% of the mean energy or gap), though a shallow carrier's can move by 0.2. In that functional VASP repeated 49 formation energies to 0.02 eV on average (0.7% of their mean size), and 99 levels to under 0.01 eV (0.3% of the gap). In 59 cases from across this kind, a search with three times the starts found an HSE06 state that was over 0.1 eV lower (4% of a typical gap) at 10 of 195 charges, by up to 0.85 eV, though at none in a Mo or W dichalcogenide.", "definitions": "A defect counts as named while its guests stay near their sites and no other atom leaves its own by most of a bond. Other defects of the same atoms, such as swaps, weren't searched in full. Charge transition levels are thermodynamic, between the lowest shapes and spins found at each charge, and include the weakly screened energy of charging a sheet in vacuum. Of the band gaps, only the screened hybrid's and G₀W₀'s have that energy too, so a level just beyond another method's edge (a negative depth) can be inside a free sheet's gap. The screened hybrid's depths can be a few tenths of an eV too large, as its gap is mostly wider than G₀W₀'s and lacks spin–orbit coupling. A substrate or a dielectric would narrow the gap, and make donors and acceptors shallower. A carrier spreads over the cell if its mean weight on the outer half of the atoms is over 60% of that on all. A charge that is only such a carrier isn't counted, and a method that doesn't hold a charge has no value for its levels. A defect that is positive at mid-gap acts as a donor, and one that is negative as an acceptor, while a neutral one may still be a deep trap. There two charges are given where a level lies within 0.1 eV, and a neutral defect's spread carrier counts as given up. The screening length is 2π times the in-plane polarisability. One-electron levels are Kohn–Sham eigenvalues above that method's valence band, aligned by the far atoms with no charge correction. They're among the ten bands on either side of the last filled one, less those that spread over the cell. Without spin or spin–orbit coupling each holds two electrons. HSE06's solid reservoirs have r²SCAN+rVV10's cells, which are scaled to its own minimum unless they hold layers, chains or molecules. In a limit that is rich in one of the host's elements, the monolayer sets the other's, and no further compound is considered. A method in which the monolayer is unstable against its elements has no such limits. Heights count from the bent sheet, and nearest atoms are in Å from the defect's middle, with z along the normal. Moments are Hirshfeld's. A small v is a vacancy.", "notes": ["The bottom of this sheet's conduction band is a weakly bound state near the vacuum level, so depths from it are less sure.", "Li_N(-1) bends or strains the whole cell, so its energy depends on the cell's size.", "At the charge +2 the atoms ended in HSE06 as another defect than when neutral, or didn't settle, so the levels and the stable charges leave it out.", "At the charge +1 the atoms ended as another defect than HSE06's, or didn't settle, in r²SCAN+rVV10, rev-vdW-DF2 and r²SCAN+rVV10 with spin–orbit coupling, so those values are left out.", "At the charge -2, HSE06 didn't hold a further electron at the defect."], "host_values": {"lattice_constants_Å": {"HSE06": [2.495], "r²SCAN+rVV10": [2.499], "rev-vdW-DF2": [2.509]}, "bonds_in_HSE06_Å": {"B–N": [1.44]}, "band_gap_eV": {"HSE06": 5.67, "screened hybrid": 7.72, "r²SCAN+rVV10": 5.21, "rev-vdW-DF2": 4.36, "r²SCAN+rVV10 with spin–orbit coupling": 5.21, "G₀W₀ from r²SCAN, on HSE06's structure": 7.34}, "valence_band_from_the_vacuum_eV": {"HSE06": -6.57, "screened hybrid": -7.85, "r²SCAN+rVV10": -6.04, "rev-vdW-DF2": -5.97, "r²SCAN+rVV10 with spin–orbit coupling": -6.04}, "static_screening_length_in_r²SCAN+rVV10_Å": 8.6, "formation_energy_eV_per_formula_unit": {"HSE06": -2.67, "r²SCAN+rVV10": -2.69, "rev-vdW-DF2": -2.55}}, "formation_energy_when_neutral_eV": {"caution": "Some of these results are doubtful; see the notes after them.", "from bcc Li and N₂ gas": {"HSE06": 8.09, "r²SCAN+rVV10": 8.04, "rev-vdW-DF2": 7.63}, "on the two limits": "They are lower bounds, since a guest's own compounds with the host's elements may form first, which can raise them by several eV.", "B-rich, with Li from bcc Li": {"HSE06": 5.42, "r²SCAN+rVV10": 5.35, "rev-vdW-DF2": 5.08}, "N-rich, with Li from bcc Li": {"HSE06": 8.09, "r²SCAN+rVV10": 8.04, "rev-vdW-DF2": 7.63}, "notes_on_the_results": {"caution": ["The defect bends or strains the whole cell, so its energies depend on the cell's size, and a substrate would change them."]}}, "charge_with_the_Fermi_level_at_mid_gap": {"HSE06": "0", "screened hybrid": "0"}, "charges_stable_within_the_gap": {"HSE06": [1, 0, -1], "screened hybrid": [1, 0, -1]}, "charge_transition_levels": [{"transition": "(+1/0)", "caution": "Some of these results are doubtful; see the notes after them.", "from_the_vacuum_eV": {"HSE06": -4.69, "screened hybrid": -4.57}, "above_the_valence_band_eV": {"HSE06": 1.87, "screened hybrid": 3.28}, "below_the_conduction_band_eV": {"HSE06": 3.79, "screened hybrid": 4.44}, "notes_on_the_results": {"caution": ["At the charge +1 the same atoms were 0.2 eV lower as another defect, in HSE06, which isn't counted."]}}, {"transition": "(0/-1)", "caution": "Some of these results are doubtful; see the notes after them.", "from_the_vacuum_eV": {"HSE06": -1.21, "screened hybrid": -1.21, "r²SCAN+rVV10": -1.31, "rev-vdW-DF2": -1.61, "r²SCAN+rVV10 with spin–orbit coupling": -1.31}, "above_the_valence_band_eV": {"HSE06": 5.36, "screened hybrid": 6.64, "r²SCAN+rVV10": 4.73, "rev-vdW-DF2": 4.37, "r²SCAN+rVV10 with spin–orbit coupling": 4.73}, "below_the_conduction_band_eV": {"HSE06": 0.31, "screened hybrid": 1.08, "r²SCAN+rVV10": 0.47, "rev-vdW-DF2": 0.0, "r²SCAN+rVV10 with spin–orbit coupling": 0.47}, "notes_on_the_results": {"caution": ["In HSE06, the screened hybrid, r²SCAN+rVV10, rev-vdW-DF2 and r²SCAN+rVV10 with spin–orbit coupling electrons reach far into the cell's vacuum, so that state may not be bound."]}}], "agreement_of_the_methods": "HSE06, r²SCAN+rVV10 and rev-vdW-DF2 agree on the sign of the formation energy from the elements, and span 0.46 eV, or 6% of the largest. HSE06 and screened hybrid agree on its charge at mid-gap. From the vacuum, the 2 functionals' (+1/0) levels span 0.12 eV, or 2% of HSE06's gap. From the vacuum, the 4 functionals' (0/-1) levels span 0.40 eV, or 7% of HSE06's gap.", "states": [{"charge": 1, "method": "HSE06", "net_spin_μB": 1, "structure": "One Li lies 2.03 Å along the normal and 0.35 Å sideways from a site of N, with 3 B at 2.43 and 2.48 (×2) Å. The sheet bends by 0.3 Å across the cell.", "largest_moments_μB": ["B 0.39", "Li 0.12", "B 0.11", "B 0.11", "N 0.06", "N 0.06"], "Bader_charges_e": ["Li +0.91"], "one_electron_levels_in_the_gap_eV": {"HSE06": ["1.01: up, filled, 61% on B, 24% on N, 14% on Li", "3.93: up, empty, 63% on B, 21% on N, 16% on Li", "4.19: up, empty, 67% on Li, 20% on B, 13% on N", "4.79: up, empty, 42% on B, 35% on Li, 22% on N", "5.36: up, empty, 70% on B, 21% on N, 9% on Li", "5.61: up, empty, 75% on B, 24% on N", "3.08: down, empty, 64% on B, 18% on N, 17% on Li", "4.41: down, empty, 52% on B, 30% on Li, 19% on N", "4.51: down, empty, 52% on Li, 31% on B, 17% on N", "4.90: down, empty, 45% on B, 32% on Li, 23% on N", "5.63: down, empty, 73% on B, 22% on N, 5% on Li"]}, "charge_correction_eV": 0.96, "nearest_atoms": ["Li -0.15 -0.09 2.13", "B -1.06 0.70 -0.04", "B 0.07 -1.25 -0.04", "B 1.48 0.86 0.60", "N -1.04 2.15 0.00", "N 1.34 -1.96 -0.01", "N -2.33 0.06 0.08", "N -1.12 -2.04 0.07", "N 2.65 0.10 0.34", "N 1.41 2.25 0.34", "B 2.63 -1.32 0.13", "B 0.17 2.95 0.13", "B -2.39 -1.37 0.06"]}, {"charge": 0, "method": "HSE06", "net_spin_μB": 0, "structure": "One Li lies 1.78 Å along the normal and 1.04 Å sideways from a site of N, with 2 N at 2.25 Å and 3 B at 2.28 (×2) and 2.43 Å. From it, that site's other neighbours are 1 B at 2.70 Å. Around a taken site of N, B–B has closed from 2.50 to 1.94 Å. The sheet bends by 0.5 Å across the cell.", "Bader_charges_e": ["Li +0.89"], "one_electron_levels_in_the_gap_eV": {"HSE06": ["2.22: filled, 70% on B, 20% on N, 10% on Li", "4.78: empty, 49% on Li, 35% on B, 16% on N"], "r²SCAN+rVV10 with spin–orbit coupling": ["2.01 (×2): filled", "4.23 (×2): empty"]}, "nearest_atoms": ["Li -0.45 -0.26 1.79", "B 0.35 -0.92 -0.24", "B -0.63 0.76 -0.25", "B 1.63 0.94 0.56", "N -0.78 -1.83 0.21", "N -1.98 0.23 0.20", "N -0.71 2.28 -0.30", "N 1.62 -1.75 -0.30", "B -2.07 -1.19 0.23", "N 1.67 2.38 0.33", "N 2.89 0.25 0.33", "B 0.47 3.08 -0.04", "B 2.90 -1.14 -0.04"]}, {"charge": -1, "method": "HSE06", "net_spin_μB": 1, "structure": "One Li lies 2.02 Å along the normal and 0.74 Å sideways from a site of N, with 3 B at 2.45, 2.47 and 2.52 Å. Of the host's atoms, these have drawn together: B–B from 2.50 to 1.90 Å. The sheet bends by 0.5 Å across the cell.", "largest_moments_μB": ["Li 0.59", "B 0.07", "B 0.05", "B 0.05"], "Bader_charges_e": ["Li +0.37"], "one_electron_levels_in_the_gap_eV": {"HSE06": ["0.38: up, filled, 86% on N, 14% on B", "2.81: up, filled, 69% on B, 19% on N, 11% on Li", "4.77: up, filled, 60% on Li, 27% on B, 13% on N", "0.38: down, filled, 86% on N, 14% on B", "2.95: down, filled, 72% on B, 18% on N, 10% on Li"], "r²SCAN+rVV10 with spin–orbit coupling": ["0.41 (×2): filled", "2.57: filled", "2.73: filled", "4.22: filled", "4.91: empty", "5.14: empty"]}, "charge_correction_eV": 1.05, "nearest_atoms": ["Li -0.31 -0.19 2.02", "B 0.19 -0.97 -0.24", "B -0.76 0.67 -0.25", "B 1.49 0.87 0.63", "N -0.84 2.21 -0.29", "N 1.48 -1.81 -0.30", "N -0.93 -1.90 0.18", "N -2.12 0.16 0.17", "N 1.54 2.31 0.34", "N 2.76 0.19 0.33", "B -2.20 -1.26 0.25", "B 0.33 3.00 -0.02", "B 2.75 -1.20 -0.04"]}], "run_times": ["r²SCAN+rVV10 single point in our DFT code (50 atoms): 9 s on 4 vCPUs (AMD EPYC).", "r²SCAN+rVV10 rough relaxations of the search, up to eight in turn, in our DFT code, 18 runs (50 atoms): 36 to 2,182 s each on 4 vCPUs (AMD EPYC 9755).", "relaxations with a learned potential, and not DFT (50 atoms): 4 s on one shared H100.", "r²SCAN+rVV10 single point in our DFT code, 6 runs (162 atoms): 28 to 175 s each on 16 vCPUs (AMD EPYC, AMD EPYC 9755).", "r²SCAN+rVV10 relaxation in our DFT code, 12 runs (162 atoms): 179 to 2,157 s each on 16 vCPUs (AMD EPYC 9755, Intel Xeon 6975P-C).", "HSE06 single point in our DFT code (162 atoms): 16 s on one H200.", "HSE06 relaxation in our DFT code, 18 runs (162 atoms): 15 to 67 s each on one H100.", "HSE06 search for a lower electronic state in our DFT code, 5 runs (162 atoms): 27 to 135 s each on one H100.", "r²SCAN+rVV10 search for a lower electronic state in our DFT code, 4 runs (162 atoms): 193 to 336 s each on 16 vCPUs (AMD EPYC 9755).", "screened hybrid single point in our DFT code (162 atoms): 33 s on one H200.", "screened hybrid single point with a search for a lower electronic state in our DFT code, 4 runs (162 atoms): 32 to 100 s each on one H100.", "rev-vdW-DF2 single point in our DFT code (162 atoms): 27 s on 16 vCPUs (AMD EPYC).", "rev-vdW-DF2 relaxation with a search for a lower electronic state in our DFT code, 4 runs (162 atoms): 173 to 1,088 s each on 16 vCPUs (AMD EPYC 9755).", "r²SCAN+rVV10 spin–orbit single point in our DFT code (162 atoms): 14 s on one H200.", "r²SCAN+rVV10 spin–orbit single point with a search for a lower electronic state in our DFT code, 4 runs (162 atoms): 12 to 29 s each on one H100."]}